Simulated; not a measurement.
{"formula": "MgZnSeS", "space_group": "P3m1", "property": "point defect", "of": {"defect": "Mg on Zn's site"}, "method": {"name": "r²SCAN supercell at one k-point, searched from several starting structures in PBEsol, corrected for its size, and set against HSE06's band edges", "program": "VASP 6.6.1, with our DFT code for the band edges and the permittivity, and pydefect 0.10.1 for the correction"}, "notes": ["Charges from +2 to −2 were calculated, in a supercell of 48 atoms whose images lie 10.4 Å apart. There, at one mean-value k-point, away from Γ, VASP relaxed 17 defect structures with PBEsol, and then, with r²SCAN, the best at each charge that the defect held. A relaxation stops, often at its first step in the second functional, once it is predicted to gain under 4 meV more in the first or 8 meV in the second, and that gain is counted. One that runs out of steps may have up to 50 meV left. The size correction (after Kumagai and Oba) uses a static permittivity of 7.8 to 8.2 by axis.", "An electron that might trap itself beside it wasn't sought. Only the nearest neighbours are listed, so longer bonds may be left out. HSE06 often makes so wide a gap too narrow, by a few tenths of an eV or, in the widest, by over 2 eV, so levels may lie further from one edge or both than is given, and one just inside the true gap may be missed. The edges' error also passes into the formation energies of charged states, and of those with a shallow or localised carrier.", "The remaining notes are on the crystal's structure and ground state.", "The gap in r²SCAN is typically 20 to 30% too narrow, by our tests."], "caution": "Some of these results are doubtful; see the notes after them.", "values": {"host_band_gap_eV": 2.86, "stable_charges": [0], "transition_levels": [], "formation_energy_with_fermi_level_at_valence_band_top_eV": {"+2": 0.22, "0": -0.27}, "formation_energy_with_fermi_level_in_mid_gap_eV": -0.27, "growth_for_these_energies": {"favours_the_defect": "most", "chemical_potentials_from_elements_at_0_K_eV": {"Mg": -1.24, "Zn": 0.0}, "in_equilibrium_with": ["the phases into which the crystal would decompose, in its place", "solid ZnSe from the Materials Project", "solid MgSe from the Materials Project"]}, "opposite_growth": {"chemical_potentials_from_elements_at_0_K_eV": {"Mg": -1.39, "Zn": 0.0}, "in_equilibrium_with": ["the phases into which the crystal would decompose, in its place", "solid MgS from the Materials Project", "solid ZnS from the Materials Project"], "adds_to_formation_energy_eV": 0.15}}, "structure": {"cell": {"a": 3.995, "c": 6.586}, "sites": [["Mg", "1a", 0, 0, 0], ["Zn", "1b", "1/3", "2/3", 0.4793], ["Se", "1b", "1/3", "2/3", 0.8512], ["S", "1a", 0, 0, 0.3727]], "relaxed_in": "r²SCAN", "starting_structure": "a calculated one from the Open Quantum Materials Database"}, "ground_state": {"method": "r²SCAN", "program": "our DFT code", "energy_above_hull_meV_per_atom": 86, "magnetic_order": "none"}, "notes_on_the_results": {"notes": ["Its formation energy is below zero at every Fermi level, so either the crystal takes up this defect in bulk, or a competing phase that would limit it isn't listed.", "Aligned by the mean electrostatic potential, HSE06's valence-band top lies 0.37 eV below r²SCAN's, and its conduction-band bottom 0.18 eV above r²SCAN's, whose gap is 2.31 eV with the supercell's settings. Unless it is said below, a deep level stays put while those edges move, so its depth changes by that edge's shift.", "The defect is neutral at every Fermi level, with no level in the gap. No positive state was found to be stable in the gap (though the crossing (+2/0) lies only 0.25 eV inside the valence band).", "At a charge of 0, it has 3 S at 2.51 Å and 1 Se at 2.55 Å, where Zn had 3 S at 2.41 Å and 1 Se at 2.45 Å.", "At a charge of +2 it or the atoms near it can rearrange, but the best such structure that was found misses being stable by 0.49 eV where it comes nearest: it has 3 S at 2.37 to 2.51 Å and 1 Se at 2.43 Å, where Zn had 3 S at 2.41 Å and 1 Se at 2.45 Å, and lies 0.4 Å off the site, and 2 S atoms have moved 1.0 to 1.1 Å off their sites, and two S have formed a bond of 2.13 Å.", "These energies put the crystal 86 meV per atom above its competing phases of other formulas, so it is taken as level with them, which narrows the chemical potentials' range or fixes them.", "No growth is in equilibrium with so unstable a crystal. Its own atoms' chemical potentials are on average 0.09 eV higher than those that are used, and one element's may be many times that, which would shift the formation energies, but not the levels."], "on_the_method": {"known_error": "This sort of defect wasn't checked systematically, but donors' levels deeper than 0.1 eV were 0.4 eV from measured ones on average, and anion vacancies' 0.6 eV; formation energies were 0.5 eV off for Schottky and Frenkel pairs, nearly all in halides, and a like calculation of neutral oxygen vacancies was 0.8 eV off."}}, "run_times": {"this_property": ["Our DFT code, r²SCAN single point (4 atoms, 144 k-points): 6 s on 4 vCPUs (AMD EPYC).", "Our DFT code, HSE06 single point (4 atoms, 144 k-points): 11 s on 16 vCPUs (AMD EPYC).", "Our DFT code, r²SCAN single point with band energies (4 atoms, 243 k-points, bands at 4 k-points): 6 s on 4 vCPUs (AMD EPYC).", "Our DFT code, r²SCAN DFPT Γ-point phonons, permittivity and Born charges with their ground state (4 atoms, 196 k-points, further k-points of its own for the field's response): 20 s on 4 vCPUs (AMD EPYC).", "pydefect, finite-size charge corrections, 16 runs: 2 to 3 s each on 4 vCPUs (AMD EPYC), summing to 44 s.", "Its runs, timed or not, include those on the perfect crystal, and any on an element, but not those behind its hull of competing phases."]}}